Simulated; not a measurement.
{"step": "Ta((CH3)3CN)* → Ta* + (CH3)3CN*", "covered_by": "Al*, 24 in the cell, or 17.2 a nm²", "face": "Al₃Ta(110)", "about": "Part of a network of reactions for the thermal atomic layer deposition of Al3Ta on itself. The slab was cut from the crystal at rev-vdW-DF2's lattice (a = 3.846, c = 8.550 Å), and is 8.1 Å thick, with its lowest 57% of atoms held and Al outermost. In rev-vdW-DF2 it had the lowest surface energy of 23 endings of 9 low-index faces that aren't polar, each in its smallest cell, at chemical potentials midway between those of the film's equilibria with its two neighbouring solids. In rev-vdW-DF2's tests of this slab with Cl, CO and an adatom, a finer k-mesh than the energies' moved an energy of adsorption by up to 0.01 eV (0.7%), a wider cell (where the site was the same) by 0.01 eV (0.6%), and more held layers by 0.04 eV (2.3%), where the percentages are of those energies' mean size.", "method": "Plane-wave PAW DFT in our DFT code. rev-vdW-DF2 made the structures and vibrations, from starts that learned potentials proposed, and r²SCAN+rVV10, optB88-vdW and RPBE are single points on those structures. optB88-vdW is close kin to rev-vdW-DF2, so their agreement shows little. RPBE has no dispersion, so it binds large fragments too weakly, to the slab and to each other. A star marks what is adsorbed. Energies are electronic, with no zero-point energy unless they say so. PET-MAD ran with D3 dispersion. The slab is Al66Ta18, with its lowest 48 atoms held, in a cell of 1.40 nm² by 30 Å, with a dipole correction. Its k-mesh is 2×2 shifted for structures and 3×3 for energies, which are extrapolated from a Gaussian smearing of 0.2 eV. Each energy had a search for lower electronic states. rev-vdW-DF2's also tested for a magnet, and the other methods have spin only where it found one. In a bond or a structure the slab's atoms are marked (s) and the layer's (l), and z is from the slab's highest atom under the layer alone. Atoms count as bonded within 1.22 times the sum of their covalent radii plus 0.1 Å, and hollows of different stacking aren't told apart. Wavenumbers are with the slab held still, so by the reduced mass the stretch of a bond to one of its atoms is too low, by up to about half where that atom is much the lighter. The layer is held still too, so the stretch of a heavy atom's bond to one of its light atoms can be several times too low. The layer serves as the surface. Its atoms stay near their places in the lowest arrangement found in which all touch the slab, and none of the slab's moves by over about 1.8 Å. Each energy is taken against that layer alone. Whatever the equation names is added to the whole layer. Whether such a layer would form, or last at a process's temperature, isn't tested here. Each reactant and product is at its lowest found, in a cell of its own with the whole layer.", "the_layer_alone_in_rev-vdW-DF2": {"copies_by_their_bonds": {"Al to 1 Al": 12, "Al to 5 Al": 6, "Al to 4 Al and 1 Ta": 6}, "contacts_of_bonding_length_between_copies": {"Al–Al": 72}}, "search": "The learned potential PET-MAD began 18 scans and 40 guesses with the bonds half made, and refined the lowest. Another search began from a low pose of Ta((CH3)3CN)* that DFT had relaxed. DFT tried only the lowest few paths, and a lower one may exist. Moves between sites are taken to be faster than the step.", "known_errors": ["Against 15 barriers of small molecules on Ru, Rh, Ir and NiAl, derived from measurements (three are those of functionals that match molecular beams, one of them RPBE), the mean absolute error was 0.41 eV (46% of the mean size) in rev-vdW-DF2, 0.50 (55%) in r²SCAN+rVV10, 0.35 (39%) in optB88-vdW and 0.16 (18%) in RPBE. On average rev-vdW-DF2 put the 7 from the gas 0.56 eV (77%) too low, the 5 splittings on the surface 0.29 eV (31%) too low and the 3 recombinations 0.28 eV (22%) too high. In rev-vdW-DF2, 29 differences between them of over 0.2 eV (0.87 on average) were 58% off, and 86% had the right sign. So rev-vdW-DF2 missed our pass mark (0.2 eV and 25%, with differences under 50% off and 85% right in sign). RPBE met it. Trends between faces are barely tested. No measured case had a halogen, a precursor or a large ligand, or was on Mo or a silicide.", "In all 26 whole reactions that were checked against tabulated enthalpies (of metal halides, carbonyls and RuO₄), all four methods put the way from the gaseous precursor to the film too far uphill, by a mean 1.6 to 1.9 eV a molecule (47% to 57% of the mean size). Their spread doesn't show this error, and how it's shared among the steps is unknown.", "That check is of clean faces. Among spectators only two values were checked, water's binding among O on Ru and CO's barrier to burning among O on Rh (with 0.44 of a layer, against the measured 0.5), and the mean absolute error was 0.18 eV (20% of the mean size) in rev-vdW-DF2, 0.33 (37%) in r²SCAN+rVV10, 0.18 (21%) in optB88-vdW and 0.27 (30%) in RPBE. These are too few for a pass.", "A lower arrangement may exist. A fragment that is no step's reactant has seldom had such a start.", "Of 161 random states and tops on covered faces, a search twice as long from another seed found one lower by over 0.1 eV for 29 (18%), by 1.12 eV at most, and only a higher one for 25. It found one for 1 of the 2 that had none.", "In 14 random cases with no spin in the narrower cells, VASP's r²SCAN+rVV10 gave the saddles' heights over their two ends within 0.008 eV of this program's on average (1.0% of their mean size), and 0.04 eV at worst."], "outcome": "On the lowest proposed path DFT couldn't converge this step's saddle, so the barrier is only an estimate, which may be too high or too low. The top is no stationary point: DFT relaxed it with its reacting coordinates held where PET-MAD's path was highest, and with springs on any other bond within the adsorbate that was about to part. Its distances from the slab were held too, as a first relaxation slid away from that point or was otherwise unsound. ", "reaction_energy_eV": {"covered": {"rev-vdW-DF2": 0.36, "r²SCAN+rVV10": 0.16, "optB88-vdW": 0.41, "RPBE": 0.31, "range": "0.25 eV, 81% of their mean size (0.25 eV without RPBE)", "signs": "agree"}, "clean": {"rev-vdW-DF2": 0.73, "r²SCAN+rVV10": 0.84, "optB88-vdW": 0.69, "RPBE": 1.04}}, "in_rev-vdW-DF2": {"apart": {"Ta((CH3)3CN)*": "Ta to 8 Al; N to 2 Al", "Ta*": "Ta to 8 Al", "(CH3)3CN*": "N to 3 Al"}, "at_the_top": {"bonds_to_the_slab_Å": {"Ta1–Al(l)": [2.52, 2.69, 2.69, 2.72, 2.73, 2.78, 2.81], "N15–Al(l)": [1.7]}, "own_bonds_Å": {"C2–C6": 1.54, "C6–C7": 1.55, "C6–C11": 1.55, "C6–N15": 1.41}, "bader_charges_e": {"Ta1": -1.07, "C2": 0.03, "C6": 0.47, "C7": 0.03, "C11": 0.02, "N15": -1.51}, "work_function_eV": {"the_layer_alone": 4.35, "with_it": 4.21}, "wavenumbers_cm-1": "115i 28i 28 41 53 119 123 142 230 232 282 287 328 336 443 473 519 771 870 881 923 995 1000 1075 1152 1159 1245 1319 1324 1357 1412 1419 1422 1433 1434 1451 2912 2917 2925 2983 2985 2989 2994 3009 3014"}}, "doubts": ["Some of these results are doubtful; see the notes after them."], "notes_on_the_results": {"doubts": ["Ta((CH3)3CN)* moves distant atoms of the slab or the layer by up to 0.9 Å, so its energy may include a change of the face itself.", "In rev-vdW-DF2 4 of 5 starts of Ta((CH3)3CN)* didn't stay as they were. The lowest of those moved an atom of the surface by 1.7 Å, 0.11 eV above the given state.", "Ta* moves distant atoms of the slab or the layer by up to 0.86 Å, so its energy may include a change of the face itself.", "In rev-vdW-DF2 1 of 3 starts of Ta* didn't stay as they were. The lowest of those moved an atom of the surface by 1.9 Å, 0.26 eV below the given state, which may be short-lived.", "The top moves an atom of the slab or the layer by 2.09 Å, so it doesn't simply lie on the face as that was cut."]}, "run_times": ["a search for a fragment's layers with the learned potential PET-MAD (114 atoms): 2,377 s on 16 vCPUs (AMD EPYC).", "anneals by molecular dynamics, and relaxations with a learned potential, and not DFT (108 atoms): 143 s on one shared H100.", "relaxations with a learned potential, and not DFT (108 atoms): 1 s on one shared H100.", "rev-vdW-DF2 relaxation of a slab in our DFT code, 2 runs (108 atoms): 69 to 218 s each on 16 vCPUs (AMD EPYC, Intel Xeon).", "rev-vdW-DF2 single point on a slab in our DFT code, with a search for lower electronic states, 4 runs (108 to 123 atoms): 59 to 404 s each on 16 vCPUs (AMD EPYC, Intel Xeon).", "a search for a fragment's poses with the learned potential PET-MAD (123 atoms): 839 s on 16 vCPUs (Intel Xeon).", "a search for a step's saddles with the learned potential PET-MAD, 2 runs (123 atoms): 2,095 to 2,842 s each on 16 vCPUs (AMD EPYC, Intel Xeon).", "rev-vdW-DF2 search for a saddle and its ends in our DFT code, with the learned potential PET-MAD choosing the steps, 2 runs (123 atoms): 2,094 to 5,093 s each on 16 vCPUs (Intel Xeon).", "r²SCAN+rVV10 single point on a slab in our DFT code, with a search for lower electronic states, 2 runs (108 to 123 atoms): 363 to 368 s each on 16 vCPUs (Intel Xeon).", "optB88-vdW single point on a slab in our DFT code, with a search for lower electronic states, 2 runs (108 to 123 atoms): 53 to 71 s each on 16 vCPUs (AMD EPYC).", "RPBE single point on a slab in our DFT code, with a search for lower electronic states, 2 runs (108 to 123 atoms): 55 to 61 s each on 16 vCPUs (AMD EPYC, Intel Xeon).", "rev-vdW-DF2 relaxation of a held top in our DFT code, with the learned potential PET-MAD choosing the steps, 2 runs (123 atoms): 214 to 451 s each on 16 vCPUs (AMD EPYC, Intel Xeon).", "rev-vdW-DF2 force constants of an adsorbate by finite differences in our DFT code, 3 runs (123 atoms): 844 to 1,606 s each on 16 vCPUs (Intel Xeon)."]}